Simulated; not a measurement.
{"formula": "AgCd2GaS4", "space_group": "Pmn2_1", "property": "point defect", "of": {"defect": "S vacancy", "site": ["S", "4b", 0.2324, 0.6749, 0.6125]}, "method": {"name": "DD-RSH-CAM supercell at one k-point, with the atoms held where r²SCAN left them after a search in PBEsol, and corrected for its size", "program": "VASP 6.6.1, with our DFT code for the band gap and the permittivities, and pydefect 0.10.1 for the correction", "known_error": "Seven anion vacancies' levels were 0.2 eV from measured ones on average."}, "notes": ["The remaining notes are on the crystal's structure and ground state.", "r²SCAN puts Cu's and Ag's filled d levels too high, so such a compound's gap is typically 0.6 to 1.1 eV too narrow, and can close."], "caution": "Some of these results are doubtful; see the notes after them.", "structure": {"cell": {"a": 8.178, "b": 6.926, "c": 6.631}, "sites": [["Ag", "2a", 0, 0.1596, 0], ["Cd", "4b", 0.2472, 0.3239, 0.496], ["Ga", "2a", 0, 0.8228, 0.4998], ["S", "2a", 0, 0.1338, 0.6146], ["S", "2a", 0, 0.8201, 0.1557], ["S", "4b", 0.2324, 0.6749, 0.6125]], "relaxed_in": "r²SCAN", "starting_structure": "a measured one from the Crystallography Open Database"}, "values": {"host_band_gap_eV": 2.82, "stable_charges": [2, 0], "further_charges_may_be_stable": true, "transition_levels": [{"charges": "+2/0", "above_valence_band_eV": 1.56, "below_conduction_band_eV": 1.26}]}, "ground_state": {"method": "r²SCAN", "program": "our DFT code", "energy_above_hull_meV_per_atom": 0, "magnetic_order": "none"}, "notes_on_the_results": {"notes": ["Charges from +2 to −2 were calculated, in a supercell of 48 atoms whose images lie 9.6 Å apart. There, at one mean-value k-point, away from Γ, VASP relaxed 15 defect structures with PBEsol, and then, with r²SCAN, the best at each charge that the defect held. A relaxation stops, often at its first step in the second functional, once it is predicted to gain under 4 meV more in the first or 8 meV in the second, and that gain is counted. One that runs out of steps may have up to 50 meV left. The size correction (after Kumagai and Oba) uses a static permittivity of 8.8 to 9.2 by axis. Of three sites it is on the one that is lowest at a charge of +2, by 0.10 and 0.22 eV in PBEsol. Its other charges were started only there, and on another site its levels may differ.", "VASP then ran DD-RSH-CAM on five of the defect's structures and on the perfect cell, with the atoms held. Those are the states that were stable in r²SCAN or might become so, and the hybrid hasn't tested any other charge. The valence-band top is the perfect cell's highest level, moved by r²SCAN's step from its k-point to the true top, and the gap of 2.8 eV is DD-RSH-CAM's by our DFT code. DD-RSH-CAM's share of exact exchange falls from 100% at short range to 18% at long range, which is the inverse of the crystal's electronic permittivity, and is half way between at 0.4 Å.", "As the Fermi level rises through the gap, the defect's charge seems to go from +2 to 0. (+2/0) lies 1.56 eV above the valence-band top and 1.26 eV below the conduction-band bottom. It takes more than one electron at once (negative U), and there the charge +1 lies 0.40 eV higher. No negative state was found to be stable in the gap (though the crossing (0/−1) lies only 0.23 eV inside the conduction band).", "Counting from the valence-band top, the study from r²SCAN's energies, in HSE06's gap of 2.2 eV, has (+2/0) at 1.04 eV. That puts (+2/0) 1.18 eV below HSE06's conduction-band bottom.", "At a charge of +2, its nearest Ga (at first 2.28 Å away) moves about 0.7 Å outwards, its 2 nearest Cd (at first 2.55 Å away) move about 0.75 Å outwards, and its nearest Ag (at first 2.58 Å away) moves about 0.6 Å outwards. At a charge of 0, its nearest Ga (at first 2.28 Å away) moves about 0.35 Å inwards, its 2 nearest Cd (at first 2.55 Å away) move about 0.55 Å inwards, and its nearest Ag (at first 2.58 Å away) moves about 0.65 Å outwards.", "The study in r²SCAN has these doubts, which the hybrid hasn't tested. A separate search, for the crystal's doping limits, found this defect lower, with a formation energy at the valence-band top of 3.94 eV at a charge of −1, though perhaps on another site. So a stable charge or a level may be missing or wrong here."]}, "run_times": {"this_property": ["Our DFT code, r²SCAN DFPT permittivity and Born charges with their ground state (16 atoms, 48 k-points, 180-point k-mesh for the density and further k-points of its own for the field's response): 4.9 min on 16 vCPUs (Intel Xeon).", "Our DFT code, RPA@r²SCAN dielectric matrix at one q-point with its ground state (16 atoms, 2 k-points, 1,567 empty bands, 150 eV screening cutoff): 2.3 min on 16 vCPUs (Intel Xeon).", "Our DFT code, DD-RSH-CAM single point (16 atoms, 36 k-points): 2.9 min on 16 vCPUs (Intel Xeon).", "Our DFT code, r²SCAN single point (16 atoms, 36 k-points): 11 s on 4 vCPUs (AMD EPYC).", "Our DFT code, HSE06 single point (16 atoms, 36 k-points): 1.9 min on 16 vCPUs (AMD EPYC).", "Our DFT code, r²SCAN single point with band energies (16 atoms, 54 k-points, bands at 4 k-points): 26 s on 4 vCPUs (AMD EPYC).", "Our DFT code, r²SCAN DFPT Γ-point phonons, permittivity and Born charges with their ground state (16 atoms, 48 k-points, 180-point k-mesh for the density and further k-points of its own for the field's response): 3.2 min on 16 vCPUs (AMD EPYC).", "pydefect, finite-size charge corrections, 20 runs: 2 to 3 s each on 4 vCPUs, summing to 42 s.", "Its runs, timed or not, include those on the perfect crystal, and the semilocal search for the defect's structures."]}}